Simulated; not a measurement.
{"formula": "Sr4Mn3O10", "space_group": "Cmce", "property": "surface energy and band edges", "of": {"face": "(0 1 0)", "termination": "O, with Sr at 0.16 Å and Mn at 1.79 Å beneath it as cut"}, "method": {"name": "r²SCAN+U (U = 1.7 eV on Mn) on a slab, with HSE06 for the band edges that are marked so", "program": "dft", "known_error": "Magnets with a gap are untested, and on ten faces of other crystals ionisation energies were on average 0.8 eV too low in r²SCAN and 0.4 eV off in HSE06, and up to 1.7 and 1.1 too low. No slab in those tests had a U."}, "notes": ["The slab was started in the crystal's magnetic order, and no other was tried at the face.", "The moments are sizes, for each element's outermost atoms, however deep those lie. Each is within a sphere whose radius is about 0.4 of its atom's shortest bond, so a change in that bond at the face changes the value by that alone.", "The cut isn't flat, but goes round some atoms.", "The cut breaks 23.2 Sr–O (2.41 to 2.79 Å) bonds per nm², for the two new faces together.", "With a U, the d or f electrons at a face may have several states, and no other was sought.", "The slab is bare and stoichiometric. A learned potential (PET-OMat) chose its cut and starting positions, from which r²SCAN+U relaxed it, with its middle held. A reconstruction may have been missed.", "The remaining notes are on the crystal's structure and ground state.", "In our tests on oxides, the gap in r²SCAN with a U missed measured ones by 0.5 eV on average, and was about as often too wide as too narrow.", "r²SCAN+U can choose the wrong magnetic order, or give one to a crystal that really has none."], "caution": "The crystal's structure or ground state is in some doubt; see the notes after the results.", "values": {"surface_energy_J_per_m2": 0.89, "ionisation_energy_eV": 4.3, "electron_affinity_eV": 1.73, "ionisation_energy_hse06_eV": 5.07, "electron_affinity_hse06_eV": 1.29, "gap_at_face_eV": 2.57, "tensile_surface_stress_averaged_over_directions_N_per_m": 1.1, "outer_atoms_move_out_from_slab_middle_A": {"O": 0.0}, "moment_within_spheres_of_topmost_atoms_μB": {"Mn": 2.44}, "their_moment_within_spheres_in_the_crystal_μB": {"Mn": 2.41}}, "structure": {"cell": {"a": 5.477, "b": 12.416, "c": 12.588}, "sites": [["Sr", "8f", 0, 0.0319, 0.358], ["Sr", "8f", 0, 0.2389, 0.1144], ["Mn", "4a", 0, 0, 0], ["Mn", "8f", 0, 0.1297, 0.8477], ["O", "8e", 0.25, 0.3825, 0.25], ["O", "8f", 0, 0.0364, 0.1461], ["O", "8f", 0, 0.2258, 0.3457], ["O", "16g", 0.2285, 0.1087, 0.9634]], "relaxed_in": "r²SCAN+U (U = 1.7 eV on Mn)", "starting_structure": "a measured one from the Crystallography Open Database", "slab": {"atoms": 102, "thickness_A": 18.6, "surface_cell": {"a": 5.48, "b": 12.59, "gamma": 90.0}}}, "ground_state": {"method": "r²SCAN+U", "program": "dft", "energy_above_hull_meV_per_atom": 4, "magnetic_order": "antiferromagnetic"}, "notes_on_the_results": {"notes": ["The remaining notes are on the crystal's structure and ground state.", "In rougher runs, whose k-points may differ, another magnetic order lies only 2.2 meV per Mn above the one that is given, and has a gap in r²SCAN+U that is about 0.5 eV narrower."]}, "run_times": {"this_property": ["The learned potential PET-OMat, first guess at the structure, which DFT may not use (34 atoms): 13 s on 4 vCPUs (AMD EPYC).", "The learned potential PET-OMat, screening and relaxations of candidate slabs, 5 runs: from 10 s (at most 96 atoms) to 10 min (at most 200 atoms, 10 faces) on 16 vCPUs, summing to 18 min.", "r²SCAN+U relaxation in a fixed cell, 6 runs (spin-polarised, cell with vacuum): from 46 s (34 atoms, 9 k-points, 7 steps) to 7.2 min (204 atoms, 4 k-points, 6 steps) on 16 vCPUs (AMD EPYC), summing to 17 min.", "r²SCAN+U single point, 14 runs (spin-polarised): from 13 s (34 atoms, 32 k-points) to 9.5 min (204 atoms, 4 k-points, cell with vacuum) on 16 vCPUs (AMD EPYC), summing to 35 min.", "r²SCAN+U single point (204 atoms, 25 k-points, spin-polarised, cell with vacuum): 20 min on 32 vCPUs (AMD EPYC).", "r²SCAN+U single point with band energies, 4 runs (spin-polarised): from 16 s (34 atoms, 24 k-points, bands at 1 k-point) to 9.9 min (204 atoms, 4 k-points, bands at 14 k-points, cell with vacuum) on 16 vCPUs (AMD EPYC), summing to 17 min.", "HSE06 single point with band energies (34 atoms, 24 k-points, bands at 1 k-point, spin-polarised): 1.9 min on 16 vCPUs (AMD EPYC).", "HSE06 single point, 3 runs (spin-polarised, cell with vacuum): from 1.7 min (34 atoms, 6 k-points) to 3.9 min (136 atoms, 1 k-point) on 16 vCPUs (AMD EPYC), summing to 9.4 min.", "Together these used 37 vCPU-hours.", "These runs were for 4 cuts of its faces together."]}}